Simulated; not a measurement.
{"series": "XPS shifts: added H atoms in amorphous In–Ga–Zn oxides in which Zn is 1/5 of the cations", "what_changes": "how much of the rest is Ga, in place of In, and the rate of cooling where the members' names differ in it", "about": "These values are gathered from the members' own records, and the series may have further members that aren't given here. A pair of members is compared in the methods that have both. The methods disagree on it if two put it in opposite orders, each by more than any stated margin, and it's otherwise too close to tell if one is within that margin. Signs are counted likewise. A percentage is null where the mean size is within the margin. Agreement between methods doesn't show that they're right.", "quantities": [{"quantity": "the mean over a film of the Ga 2p shift of a metal with a share of the trapped electrons at charge −1 (with two electrons trapped on metals), with the hole, in eV", "methods_and_checks": ["Plane-wave PAW DFT in VASP 6.6.1, with the potentials In_d, Ga_d_GW, Zn, O and H, at 450 eV, in a periodic amorphous cell of about 72 metal atoms, made self-consistent at the one k-point (¼, ¼, ¼). Each run begins with a rough one in PBEsol, which in a charged cell gives a BRMIX warning, as it starts from neutral atoms. Every run is a single point at a structure that r²SCAN relaxed in our DFT code, in a cell that a learned potential had quenched. A defect's structure is a minimum from a search about one site. It needn't be the lowest there, nor its charge the stable one. The cell has one defect for about 100 O, and a uniform background cancels any charge. Its O are matched to the perfect film's by the least movement, which also names any vacant site, and a distance from the defect is from the nearest of that site and its H. r²SCAN and LAK are meta-GGAs, and HSE06 is a screened hybrid. A shift is a core electron's binding energy, as XPS sees it, less its element's mean in the perfect cell. An initial-state shift has no hole, and is that of the depth of r²SCAN's 1s level, for the metals too. A shift with the hole comes from the cost in total energy of taking an electron from one atom's O 1s, In 3d, Ga 2p or Zn 2p shell and out of the cell, while the valence electrons relax, without spin, and the atoms and the other core electrons are held. That cost less the 1s level's depth is set against its mean over eight O, or two atoms of that metal, drawn at random from the perfect cell, and the difference is added to the initial-state shift. A defect's cell is aligned with the perfect one on the levels of the half of the atoms that lie furthest from the defect. The atoms described are any hydroxyl's O, the nearest metal to any H on metal and, where electrons are trapped, the nearby metal or pair of metals whose spheres gain most s electrons in r²SCAN. Beside an H, those must also match the metals that hold the electrons in our DFT code. If that leaves no O or no metal, the most changed one is added, which is that within 4 Å whose 1s level the defect moves most, up or down. In, Ga and Zn count as bonded to O within 2.65, 2.35 and 2.5 Å, and to H within 2.45, 2.2 and 2.25, and H to O within 1.3. An initial-state shift can have the wrong sign beside a defect: in our first 450 or so defects, r²SCAN's hole added 0.4 to 1.0 eV at a hydroxyl, and took 0.3 to 1.0 eV from a metal with trapped electrons, 0.2 ± 0.1 from a hydride's metal and 0.1 ± 0.2 from an O beside a vacancy. Beside a charged defect that was alone, with no free carriers, the shifts would be roughly 0.2 eV higher for each positive charge and lower for each negative one, which can be 100% of them, and that isn't added. The few drawn atoms leave the zero of the shifts with a hole unsure by about 0.04 eV, or 8% of a shift of 0.5 eV. In five defects' cells, a cutoff of 600 eV or four k-points moved r²SCAN's shifts by at most 0.01 eV, or 2% of their mean size. Between gases, such shifts were within about 5% of those of PySCF with all electrons, though each metal had only two or three gases. No larger cell was tried, and no second code has repeated a film. Against hydroxyls' measured O 1s shifts in eight crystalline hydroxides and oxyhydroxides, r²SCAN's were 14% (0.16 eV) off on average, mostly too small, which passes our bar of 25%. LAK's and HSE06's were 12% off. In amorphous InGaZnO₄, ZnGa₂O₄ and ZnAl₂O₄, seven separations of O 1s from a metal's line, less the same in that metal's own oxide, were 92% (0.23 eV) off in r²SCAN, which misses that bar, though the sources themselves scatter by 0.1 to 0.3 eV. The shifts of metal–metal bonds in GaSe and InSe had the right sign and were 33% too small, but are too few for a test. No shift at a vacancy or a hydride was checked. Sites with no such form, which can be most of them, give no value. Two sites that lead to one form count once, and a quantity is over those that have it in all its methods. The methods share their atoms, so they can agree on a difference that is only the sample's scatter."], "members": [{"member": "In:Ga:Zn = 3:1:1, cooled at 10 K/ps", "note": "Over 9 values, with a standard error of about 0.07. In 9, the form is of a sort that in HSE06 is almost never as stable as charge +1, except in Ga-rich films with no In. In 5, the form is shallow in r²SCAN, and may ionise in a larger cell. In 6, the form leaves a lasting rearrangement of the film. In 4, the form lies over another that a wider search found at its site.", "r²SCAN": -0.62, "LAK": -0.67, "HSE06": -0.68}, {"member": "In:Ga:Zn = 2:2:1, cooled at 10 K/ps", "note": "Over 10 values, with a standard error of about 0.04. In 10, the form is of a sort that in HSE06 is almost never as stable as charge +1, except in Ga-rich films with no In. In 3, the form leaves a lasting rearrangement of the film. In 3, the form is shallow in r²SCAN, and may ionise in a larger cell. In 2, the form lies over another that a wider search found at its site. In 2, the form relaxes to another structure in HSE06.", "r²SCAN": -0.57, "LAK": -0.61, "HSE06": -0.61}], "agreement": {"margin": 0.1, "all methods": {"on_each_member's_sign": {"agree": 2, "disagree": 0}, "on_each_pair's_order": {"agree": 0, "disagree": 0, "too_close_to_tell": 1}}, "LAK against r²SCAN": {"on_each_member's_sign": {"agree": 2, "disagree": 0}, "on_each_pair's_order": {"agree": 0, "disagree": 0, "too_close_to_tell": 1}, "mean_difference": -0.045, "mean_absolute_difference_as_percent_of_the_mean_size": 7.6, "mean_absolute_difference_in_changes_between_members_as_percent_of_their_mean_size": null}, "HSE06 against r²SCAN": {"on_each_member's_sign": {"agree": 2, "disagree": 0}, "on_each_pair's_order": {"agree": 0, "disagree": 0, "too_close_to_tell": 1}, "mean_difference": -0.05, "mean_absolute_difference_as_percent_of_the_mean_size": 8.4, "mean_absolute_difference_in_changes_between_members_as_percent_of_their_mean_size": null}}}, {"quantity": "the mean over a film of the Ga 2p shift of the most changed metal within 4 Å at charge +1, with the hole, in eV", "methods_and_checks": ["Plane-wave PAW DFT in VASP 6.6.1, with the potentials In_d, Ga_d_GW, Zn, O and H, at 450 eV, in a periodic amorphous cell of about 72 metal atoms, made self-consistent at the one k-point (¼, ¼, ¼). Each run begins with a rough one in PBEsol, which in a charged cell gives a BRMIX warning, as it starts from neutral atoms. Every run is a single point at a structure that r²SCAN relaxed in our DFT code, in a cell that a learned potential had quenched. A defect's structure is a minimum from a search about one site. It needn't be the lowest there, nor its charge the stable one. The cell has one defect for about 100 O, and a uniform background cancels any charge. Its O are matched to the perfect film's by the least movement, which also names any vacant site, and a distance from the defect is from the nearest of that site and its H. r²SCAN and LAK are meta-GGAs, and HSE06 is a screened hybrid. A shift is a core electron's binding energy, as XPS sees it, less its element's mean in the perfect cell. An initial-state shift has no hole, and is that of the depth of r²SCAN's 1s level, for the metals too. A shift with the hole comes from the cost in total energy of taking an electron from one atom's O 1s, In 3d, Ga 2p or Zn 2p shell and out of the cell, while the valence electrons relax, without spin, and the atoms and the other core electrons are held. That cost less the 1s level's depth is set against its mean over eight O, or two atoms of that metal, drawn at random from the perfect cell, and the difference is added to the initial-state shift. A defect's cell is aligned with the perfect one on the levels of the half of the atoms that lie furthest from the defect. The atoms described are any hydroxyl's O, the nearest metal to any H on metal and, where electrons are trapped, the nearby metal or pair of metals whose spheres gain most s electrons in r²SCAN. Beside an H, those must also match the metals that hold the electrons in our DFT code. If that leaves no O or no metal, the most changed one is added, which is that within 4 Å whose 1s level the defect moves most, up or down. In, Ga and Zn count as bonded to O within 2.65, 2.35 and 2.5 Å, and to H within 2.45, 2.2 and 2.25, and H to O within 1.3. An initial-state shift can have the wrong sign beside a defect: in our first 450 or so defects, r²SCAN's hole added 0.4 to 1.0 eV at a hydroxyl, and took 0.3 to 1.0 eV from a metal with trapped electrons, 0.2 ± 0.1 from a hydride's metal and 0.1 ± 0.2 from an O beside a vacancy. Beside a charged defect that was alone, with no free carriers, the shifts would be roughly 0.2 eV higher for each positive charge and lower for each negative one, which can be 100% of them, and that isn't added. The few drawn atoms leave the zero of the shifts with a hole unsure by about 0.04 eV, or 8% of a shift of 0.5 eV. In five defects' cells, a cutoff of 600 eV or four k-points moved r²SCAN's shifts by at most 0.01 eV, or 2% of their mean size. Between gases, such shifts were within about 5% of those of PySCF with all electrons, though each metal had only two or three gases. No larger cell was tried, and no second code has repeated a film. Against hydroxyls' measured O 1s shifts in eight crystalline hydroxides and oxyhydroxides, r²SCAN's were 14% (0.16 eV) off on average, mostly too small, which passes our bar of 25%. LAK's and HSE06's were 12% off. In amorphous InGaZnO₄, ZnGa₂O₄ and ZnAl₂O₄, seven separations of O 1s from a metal's line, less the same in that metal's own oxide, were 92% (0.23 eV) off in r²SCAN, which misses that bar, though the sources themselves scatter by 0.1 to 0.3 eV. The shifts of metal–metal bonds in GaSe and InSe had the right sign and were 33% too small, but are too few for a test. No shift at a vacancy or a hydride was checked. Sites with no such form, which can be most of them, give no value. Two sites that lead to one form count once, and a quantity is over those that have it in all its methods. The methods share their atoms, so they can agree on a difference that is only the sample's scatter."], "members": [{"member": "In:Ga:Zn = 3:1:1, cooled at 10 K/ps", "note": "Over 4 values, with a standard error of about 0.07. In 1, the form lies over another that a wider search found at its site.", "r²SCAN": 0.15, "LAK": 0.16, "HSE06": 0.15}, {"member": "In:Ga:Zn = 2:2:1, cooled at 10 K/ps", "note": "Over 11 values, with a standard error of about 0.09. In 3, the form leaves a lasting rearrangement of the film.", "LAK": 0.4}]}, {"quantity": "the mean over a film of the In 3d shift of a metal with a share of the trapped electrons at charge −1 (with two electrons trapped on metals), with the hole, in eV", "methods_and_checks": ["Plane-wave PAW DFT in VASP 6.6.1, with the potentials In_d, Ga_d_GW, Zn, O and H, at 450 eV, in a periodic amorphous cell of about 72 metal atoms, made self-consistent at the one k-point (¼, ¼, ¼). Each run begins with a rough one in PBEsol, which in a charged cell gives a BRMIX warning, as it starts from neutral atoms. Every run is a single point at a structure that r²SCAN relaxed in our DFT code, in a cell that a learned potential had quenched. A defect's structure is a minimum from a search about one site. It needn't be the lowest there, nor its charge the stable one. The cell has one defect for about 100 O, and a uniform background cancels any charge. Its O are matched to the perfect film's by the least movement, which also names any vacant site, and a distance from the defect is from the nearest of that site and its H. r²SCAN and LAK are meta-GGAs, and HSE06 is a screened hybrid. A shift is a core electron's binding energy, as XPS sees it, less its element's mean in the perfect cell. An initial-state shift has no hole, and is that of the depth of r²SCAN's 1s level, for the metals too. A shift with the hole comes from the cost in total energy of taking an electron from one atom's O 1s, In 3d, Ga 2p or Zn 2p shell and out of the cell, while the valence electrons relax, without spin, and the atoms and the other core electrons are held. That cost less the 1s level's depth is set against its mean over eight O, or two atoms of that metal, drawn at random from the perfect cell, and the difference is added to the initial-state shift. A defect's cell is aligned with the perfect one on the levels of the half of the atoms that lie furthest from the defect. The atoms described are any hydroxyl's O, the nearest metal to any H on metal and, where electrons are trapped, the nearby metal or pair of metals whose spheres gain most s electrons in r²SCAN. Beside an H, those must also match the metals that hold the electrons in our DFT code. If that leaves no O or no metal, the most changed one is added, which is that within 4 Å whose 1s level the defect moves most, up or down. In, Ga and Zn count as bonded to O within 2.65, 2.35 and 2.5 Å, and to H within 2.45, 2.2 and 2.25, and H to O within 1.3. An initial-state shift can have the wrong sign beside a defect: in our first 450 or so defects, r²SCAN's hole added 0.4 to 1.0 eV at a hydroxyl, and took 0.3 to 1.0 eV from a metal with trapped electrons, 0.2 ± 0.1 from a hydride's metal and 0.1 ± 0.2 from an O beside a vacancy. Beside a charged defect that was alone, with no free carriers, the shifts would be roughly 0.2 eV higher for each positive charge and lower for each negative one, which can be 100% of them, and that isn't added. The few drawn atoms leave the zero of the shifts with a hole unsure by about 0.04 eV, or 8% of a shift of 0.5 eV. In five defects' cells, a cutoff of 600 eV or four k-points moved r²SCAN's shifts by at most 0.01 eV, or 2% of their mean size. Between gases, such shifts were within about 5% of those of PySCF with all electrons, though each metal had only two or three gases. No larger cell was tried, and no second code has repeated a film. Against hydroxyls' measured O 1s shifts in eight crystalline hydroxides and oxyhydroxides, r²SCAN's were 14% (0.16 eV) off on average, mostly too small, which passes our bar of 25%. LAK's and HSE06's were 12% off. In amorphous InGaZnO₄, ZnGa₂O₄ and ZnAl₂O₄, seven separations of O 1s from a metal's line, less the same in that metal's own oxide, were 92% (0.23 eV) off in r²SCAN, which misses that bar, though the sources themselves scatter by 0.1 to 0.3 eV. The shifts of metal–metal bonds in GaSe and InSe had the right sign and were 33% too small, but are too few for a test. No shift at a vacancy or a hydride was checked. Sites with no such form, which can be most of them, give no value. Two sites that lead to one form count once, and a quantity is over those that have it in all its methods. The methods share their atoms, so they can agree on a difference that is only the sample's scatter."], "members": [{"member": "In:Ga:Zn = 3:1:1, cooled at 10 K/ps", "note": "Over 38 values, with a standard error of about 0.04. In 38, the form is of a sort that in HSE06 is almost never as stable as charge +1, except in Ga-rich films with no In. In 20, the form is shallow in r²SCAN, and may ionise in a larger cell. In 22, the form leaves a lasting rearrangement of the film. In 11, the form lies over another that a wider search found at its site. In 1, the form relaxes to another structure in HSE06.", "r²SCAN": -0.35, "HSE06": -0.42}, {"member": "In:Ga:Zn = 2:2:1, cooled at 10 K/ps", "note": "Over 40 values, with a standard error of about 0.04. In 13, the form is shallow in r²SCAN, and may ionise in a larger cell. In 40, the form is of a sort that in HSE06 is almost never as stable as charge +1, except in Ga-rich films with no In. In 15, the form leaves a lasting rearrangement of the film. In 9, the form lies over another that a wider search found at its site. In 5, the form relaxes to another structure in HSE06."}]}, {"quantity": "the mean over a film of the In 3d shift of the most changed metal within 4 Å at charge +1, with the hole, in eV", "methods_and_checks": ["Plane-wave PAW DFT in VASP 6.6.1, with the potentials In_d, Ga_d_GW, Zn, O and H, at 450 eV, in a periodic amorphous cell of about 72 metal atoms, made self-consistent at the one k-point (¼, ¼, ¼). Each run begins with a rough one in PBEsol, which in a charged cell gives a BRMIX warning, as it starts from neutral atoms. Every run is a single point at a structure that r²SCAN relaxed in our DFT code, in a cell that a learned potential had quenched. A defect's structure is a minimum from a search about one site. It needn't be the lowest there, nor its charge the stable one. The cell has one defect for about 100 O, and a uniform background cancels any charge. Its O are matched to the perfect film's by the least movement, which also names any vacant site, and a distance from the defect is from the nearest of that site and its H. r²SCAN and LAK are meta-GGAs, and HSE06 is a screened hybrid. A shift is a core electron's binding energy, as XPS sees it, less its element's mean in the perfect cell. An initial-state shift has no hole, and is that of the depth of r²SCAN's 1s level, for the metals too. A shift with the hole comes from the cost in total energy of taking an electron from one atom's O 1s, In 3d, Ga 2p or Zn 2p shell and out of the cell, while the valence electrons relax, without spin, and the atoms and the other core electrons are held. That cost less the 1s level's depth is set against its mean over eight O, or two atoms of that metal, drawn at random from the perfect cell, and the difference is added to the initial-state shift. A defect's cell is aligned with the perfect one on the levels of the half of the atoms that lie furthest from the defect. The atoms described are any hydroxyl's O, the nearest metal to any H on metal and, where electrons are trapped, the nearby metal or pair of metals whose spheres gain most s electrons in r²SCAN. Beside an H, those must also match the metals that hold the electrons in our DFT code. If that leaves no O or no metal, the most changed one is added, which is that within 4 Å whose 1s level the defect moves most, up or down. In, Ga and Zn count as bonded to O within 2.65, 2.35 and 2.5 Å, and to H within 2.45, 2.2 and 2.25, and H to O within 1.3. An initial-state shift can have the wrong sign beside a defect: in our first 450 or so defects, r²SCAN's hole added 0.4 to 1.0 eV at a hydroxyl, and took 0.3 to 1.0 eV from a metal with trapped electrons, 0.2 ± 0.1 from a hydride's metal and 0.1 ± 0.2 from an O beside a vacancy. Beside a charged defect that was alone, with no free carriers, the shifts would be roughly 0.2 eV higher for each positive charge and lower for each negative one, which can be 100% of them, and that isn't added. The few drawn atoms leave the zero of the shifts with a hole unsure by about 0.04 eV, or 8% of a shift of 0.5 eV. In five defects' cells, a cutoff of 600 eV or four k-points moved r²SCAN's shifts by at most 0.01 eV, or 2% of their mean size. Between gases, such shifts were within about 5% of those of PySCF with all electrons, though each metal had only two or three gases. No larger cell was tried, and no second code has repeated a film. Against hydroxyls' measured O 1s shifts in eight crystalline hydroxides and oxyhydroxides, r²SCAN's were 14% (0.16 eV) off on average, mostly too small, which passes our bar of 25%. LAK's and HSE06's were 12% off. In amorphous InGaZnO₄, ZnGa₂O₄ and ZnAl₂O₄, seven separations of O 1s from a metal's line, less the same in that metal's own oxide, were 92% (0.23 eV) off in r²SCAN, which misses that bar, though the sources themselves scatter by 0.1 to 0.3 eV. The shifts of metal–metal bonds in GaSe and InSe had the right sign and were 33% too small, but are too few for a test. No shift at a vacancy or a hydride was checked. Sites with no such form, which can be most of them, give no value. Two sites that lead to one form count once, and a quantity is over those that have it in all its methods. The methods share their atoms, so they can agree on a difference that is only the sample's scatter."], "members": [{"member": "In:Ga:Zn = 3:1:1, cooled at 10 K/ps", "note": "Over 22 values, with a standard error of about 0.06. In 4, the form leaves a lasting rearrangement of the film. In 1, the form lies over another that a wider search found at its site. In 1, the form relaxes to another structure in HSE06.", "r²SCAN": 0.22, "LAK": 0.23, "HSE06": 0.23}, {"member": "In:Ga:Zn = 2:2:1, cooled at 10 K/ps", "note": "Over 11 values, with a standard error of about 0.09. In 5, the form leaves a lasting rearrangement of the film. In 3, the form lies over another that a wider search found at its site.", "r²SCAN": 0.25, "LAK": 0.24, "HSE06": 0.26}], "agreement": {"margin": 0.13, "all methods": {"on_each_member's_sign": {"agree": 2, "disagree": 0}, "on_each_pair's_order": {"agree": 0, "disagree": 0, "too_close_to_tell": 1}}, "LAK against r²SCAN": {"on_each_member's_sign": {"agree": 2, "disagree": 0}, "on_each_pair's_order": {"agree": 0, "disagree": 0, "too_close_to_tell": 1}, "mean_difference": 0.0, "mean_absolute_difference_as_percent_of_the_mean_size": 4.3, "mean_absolute_difference_in_changes_between_members_as_percent_of_their_mean_size": null}, "HSE06 against r²SCAN": {"on_each_member's_sign": {"agree": 2, "disagree": 0}, "on_each_pair's_order": {"agree": 0, "disagree": 0, "too_close_to_tell": 1}, "mean_difference": 0.01, "mean_absolute_difference_as_percent_of_the_mean_size": 4.3, "mean_absolute_difference_in_changes_between_members_as_percent_of_their_mean_size": null}}}, {"quantity": "the mean over a film of the In 3d shift of the nearest metal to an H on metal at charge −1, with the hole, in eV", "methods_and_checks": ["Plane-wave PAW DFT in VASP 6.6.1, with the potentials In_d, Ga_d_GW, Zn, O and H, at 450 eV, in a periodic amorphous cell of about 72 metal atoms, made self-consistent at the one k-point (¼, ¼, ¼). Each run begins with a rough one in PBEsol, which in a charged cell gives a BRMIX warning, as it starts from neutral atoms. Every run is a single point at a structure that r²SCAN relaxed in our DFT code, in a cell that a learned potential had quenched. A defect's structure is a minimum from a search about one site. It needn't be the lowest there, nor its charge the stable one. The cell has one defect for about 100 O, and a uniform background cancels any charge. Its O are matched to the perfect film's by the least movement, which also names any vacant site, and a distance from the defect is from the nearest of that site and its H. r²SCAN and LAK are meta-GGAs, and HSE06 is a screened hybrid. A shift is a core electron's binding energy, as XPS sees it, less its element's mean in the perfect cell. An initial-state shift has no hole, and is that of the depth of r²SCAN's 1s level, for the metals too. A shift with the hole comes from the cost in total energy of taking an electron from one atom's O 1s, In 3d, Ga 2p or Zn 2p shell and out of the cell, while the valence electrons relax, without spin, and the atoms and the other core electrons are held. That cost less the 1s level's depth is set against its mean over eight O, or two atoms of that metal, drawn at random from the perfect cell, and the difference is added to the initial-state shift. A defect's cell is aligned with the perfect one on the levels of the half of the atoms that lie furthest from the defect. The atoms described are any hydroxyl's O, the nearest metal to any H on metal and, where electrons are trapped, the nearby metal or pair of metals whose spheres gain most s electrons in r²SCAN. Beside an H, those must also match the metals that hold the electrons in our DFT code. If that leaves no O or no metal, the most changed one is added, which is that within 4 Å whose 1s level the defect moves most, up or down. In, Ga and Zn count as bonded to O within 2.65, 2.35 and 2.5 Å, and to H within 2.45, 2.2 and 2.25, and H to O within 1.3. An initial-state shift can have the wrong sign beside a defect: in our first 450 or so defects, r²SCAN's hole added 0.4 to 1.0 eV at a hydroxyl, and took 0.3 to 1.0 eV from a metal with trapped electrons, 0.2 ± 0.1 from a hydride's metal and 0.1 ± 0.2 from an O beside a vacancy. Beside a charged defect that was alone, with no free carriers, the shifts would be roughly 0.2 eV higher for each positive charge and lower for each negative one, which can be 100% of them, and that isn't added. The few drawn atoms leave the zero of the shifts with a hole unsure by about 0.04 eV, or 8% of a shift of 0.5 eV. In five defects' cells, a cutoff of 600 eV or four k-points moved r²SCAN's shifts by at most 0.01 eV, or 2% of their mean size. Between gases, such shifts were within about 5% of those of PySCF with all electrons, though each metal had only two or three gases. No larger cell was tried, and no second code has repeated a film. Against hydroxyls' measured O 1s shifts in eight crystalline hydroxides and oxyhydroxides, r²SCAN's were 14% (0.16 eV) off on average, mostly too small, which passes our bar of 25%. LAK's and HSE06's were 12% off. In amorphous InGaZnO₄, ZnGa₂O₄ and ZnAl₂O₄, seven separations of O 1s from a metal's line, less the same in that metal's own oxide, were 92% (0.23 eV) off in r²SCAN, which misses that bar, though the sources themselves scatter by 0.1 to 0.3 eV. The shifts of metal–metal bonds in GaSe and InSe had the right sign and were 33% too small, but are too few for a test. No shift at a vacancy or a hydride was checked. Sites with no such form, which can be most of them, give no value. Two sites that lead to one form count once, and a quantity is over those that have it in all its methods. The methods share their atoms, so they can agree on a difference that is only the sample's scatter."], "members": [{"member": "In:Ga:Zn = 3:1:1, cooled at 10 K/ps", "note": "Over 18 values, with a standard error of about 0.04. In 8, the form leaves a lasting rearrangement of the film. In 18, the form is of a sort that usually isn't the lowest at this charge. In 1, the form relaxes to another structure in HSE06.", "r²SCAN": -0.16}, {"member": "In:Ga:Zn = 2:2:1, cooled at 10 K/ps", "note": "Over 15 values, with a standard error of about 0.07. In 15, the form is of a sort that usually isn't the lowest at this charge. In 5, the form leaves a lasting rearrangement of the film. In 1, the form relaxes to another structure in HSE06."}]}, {"quantity": "the mean over a film of the O 1s shift of a hydroxyl's O at charge +1, with the hole, in eV", "methods_and_checks": ["Plane-wave PAW DFT in VASP 6.6.1, with the potentials In_d, Ga_d_GW, Zn, O and H, at 450 eV, in a periodic amorphous cell of about 72 metal atoms, made self-consistent at the one k-point (¼, ¼, ¼). Each run begins with a rough one in PBEsol, which in a charged cell gives a BRMIX warning, as it starts from neutral atoms. Every run is a single point at a structure that r²SCAN relaxed in our DFT code, in a cell that a learned potential had quenched. A defect's structure is a minimum from a search about one site. It needn't be the lowest there, nor its charge the stable one. The cell has one defect for about 100 O, and a uniform background cancels any charge. Its O are matched to the perfect film's by the least movement, which also names any vacant site, and a distance from the defect is from the nearest of that site and its H. r²SCAN and LAK are meta-GGAs, and HSE06 is a screened hybrid. A shift is a core electron's binding energy, as XPS sees it, less its element's mean in the perfect cell. An initial-state shift has no hole, and is that of the depth of r²SCAN's 1s level, for the metals too. A shift with the hole comes from the cost in total energy of taking an electron from one atom's O 1s, In 3d, Ga 2p or Zn 2p shell and out of the cell, while the valence electrons relax, without spin, and the atoms and the other core electrons are held. That cost less the 1s level's depth is set against its mean over eight O, or two atoms of that metal, drawn at random from the perfect cell, and the difference is added to the initial-state shift. A defect's cell is aligned with the perfect one on the levels of the half of the atoms that lie furthest from the defect. The atoms described are any hydroxyl's O, the nearest metal to any H on metal and, where electrons are trapped, the nearby metal or pair of metals whose spheres gain most s electrons in r²SCAN. Beside an H, those must also match the metals that hold the electrons in our DFT code. If that leaves no O or no metal, the most changed one is added, which is that within 4 Å whose 1s level the defect moves most, up or down. In, Ga and Zn count as bonded to O within 2.65, 2.35 and 2.5 Å, and to H within 2.45, 2.2 and 2.25, and H to O within 1.3. An initial-state shift can have the wrong sign beside a defect: in our first 450 or so defects, r²SCAN's hole added 0.4 to 1.0 eV at a hydroxyl, and took 0.3 to 1.0 eV from a metal with trapped electrons, 0.2 ± 0.1 from a hydride's metal and 0.1 ± 0.2 from an O beside a vacancy. Beside a charged defect that was alone, with no free carriers, the shifts would be roughly 0.2 eV higher for each positive charge and lower for each negative one, which can be 100% of them, and that isn't added. The few drawn atoms leave the zero of the shifts with a hole unsure by about 0.04 eV, or 8% of a shift of 0.5 eV. In five defects' cells, a cutoff of 600 eV or four k-points moved r²SCAN's shifts by at most 0.01 eV, or 2% of their mean size. Between gases, such shifts were within about 5% of those of PySCF with all electrons, though each metal had only two or three gases. No larger cell was tried, and no second code has repeated a film. Against hydroxyls' measured O 1s shifts in eight crystalline hydroxides and oxyhydroxides, r²SCAN's were 14% (0.16 eV) off on average, mostly too small, which passes our bar of 25%. LAK's and HSE06's were 12% off. In amorphous InGaZnO₄, ZnGa₂O₄ and ZnAl₂O₄, seven separations of O 1s from a metal's line, less the same in that metal's own oxide, were 92% (0.23 eV) off in r²SCAN, which misses that bar, though the sources themselves scatter by 0.1 to 0.3 eV. The shifts of metal–metal bonds in GaSe and InSe had the right sign and were 33% too small, but are too few for a test. No shift at a vacancy or a hydride was checked. Sites with no such form, which can be most of them, give no value. Two sites that lead to one form count once, and a quantity is over those that have it in all its methods. The methods share their atoms, so they can agree on a difference that is only the sample's scatter."], "members": [{"member": "In:Ga:Zn = 3:1:1, cooled at 10 K/ps", "note": "Over 32 values, with a standard error of about 0.06. In 3, the form lies over another that a wider search found at its site. In 5, the form leaves a lasting rearrangement of the film. In 1, the form relaxes to another structure in HSE06.", "r²SCAN": 1.52, "LAK": 1.65, "HSE06": 1.53}, {"member": "In:Ga:Zn = 2:2:1, cooled at 10 K/ps", "note": "Over 33 values, with a standard error of about 0.07. In 10, the form leaves a lasting rearrangement of the film. In 3, the form lies over another that a wider search found at its site.", "r²SCAN": 1.37, "LAK": 1.5, "HSE06": 1.38}], "agreement": {"margin": 0.1, "all methods": {"on_each_member's_sign": {"agree": 2, "disagree": 0}, "on_each_pair's_order": {"agree": 1, "disagree": 0}}, "LAK against r²SCAN": {"on_each_member's_sign": {"agree": 2, "disagree": 0}, "on_each_pair's_order": {"agree": 1, "disagree": 0}, "mean_difference": 0.13, "mean_absolute_difference_as_percent_of_the_mean_size": 9.0, "mean_absolute_difference_in_changes_between_members_as_percent_of_their_mean_size": 0.0}, "HSE06 against r²SCAN": {"on_each_member's_sign": {"agree": 2, "disagree": 0}, "on_each_pair's_order": {"agree": 1, "disagree": 0}, "mean_difference": 0.01, "mean_absolute_difference_as_percent_of_the_mean_size": 0.7, "mean_absolute_difference_in_changes_between_members_as_percent_of_their_mean_size": 0.0}}}, {"quantity": "the mean over a film of the O 1s shift of a hydroxyl's O at charge −1 (with two electrons trapped on metals), with the hole, in eV", "methods_and_checks": ["Plane-wave PAW DFT in VASP 6.6.1, with the potentials In_d, Ga_d_GW, Zn, O and H, at 450 eV, in a periodic amorphous cell of about 72 metal atoms, made self-consistent at the one k-point (¼, ¼, ¼). Each run begins with a rough one in PBEsol, which in a charged cell gives a BRMIX warning, as it starts from neutral atoms. Every run is a single point at a structure that r²SCAN relaxed in our DFT code, in a cell that a learned potential had quenched. A defect's structure is a minimum from a search about one site. It needn't be the lowest there, nor its charge the stable one. The cell has one defect for about 100 O, and a uniform background cancels any charge. Its O are matched to the perfect film's by the least movement, which also names any vacant site, and a distance from the defect is from the nearest of that site and its H. r²SCAN and LAK are meta-GGAs, and HSE06 is a screened hybrid. A shift is a core electron's binding energy, as XPS sees it, less its element's mean in the perfect cell. An initial-state shift has no hole, and is that of the depth of r²SCAN's 1s level, for the metals too. A shift with the hole comes from the cost in total energy of taking an electron from one atom's O 1s, In 3d, Ga 2p or Zn 2p shell and out of the cell, while the valence electrons relax, without spin, and the atoms and the other core electrons are held. That cost less the 1s level's depth is set against its mean over eight O, or two atoms of that metal, drawn at random from the perfect cell, and the difference is added to the initial-state shift. A defect's cell is aligned with the perfect one on the levels of the half of the atoms that lie furthest from the defect. The atoms described are any hydroxyl's O, the nearest metal to any H on metal and, where electrons are trapped, the nearby metal or pair of metals whose spheres gain most s electrons in r²SCAN. Beside an H, those must also match the metals that hold the electrons in our DFT code. If that leaves no O or no metal, the most changed one is added, which is that within 4 Å whose 1s level the defect moves most, up or down. In, Ga and Zn count as bonded to O within 2.65, 2.35 and 2.5 Å, and to H within 2.45, 2.2 and 2.25, and H to O within 1.3. An initial-state shift can have the wrong sign beside a defect: in our first 450 or so defects, r²SCAN's hole added 0.4 to 1.0 eV at a hydroxyl, and took 0.3 to 1.0 eV from a metal with trapped electrons, 0.2 ± 0.1 from a hydride's metal and 0.1 ± 0.2 from an O beside a vacancy. Beside a charged defect that was alone, with no free carriers, the shifts would be roughly 0.2 eV higher for each positive charge and lower for each negative one, which can be 100% of them, and that isn't added. The few drawn atoms leave the zero of the shifts with a hole unsure by about 0.04 eV, or 8% of a shift of 0.5 eV. In five defects' cells, a cutoff of 600 eV or four k-points moved r²SCAN's shifts by at most 0.01 eV, or 2% of their mean size. Between gases, such shifts were within about 5% of those of PySCF with all electrons, though each metal had only two or three gases. No larger cell was tried, and no second code has repeated a film. Against hydroxyls' measured O 1s shifts in eight crystalline hydroxides and oxyhydroxides, r²SCAN's were 14% (0.16 eV) off on average, mostly too small, which passes our bar of 25%. LAK's and HSE06's were 12% off. In amorphous InGaZnO₄, ZnGa₂O₄ and ZnAl₂O₄, seven separations of O 1s from a metal's line, less the same in that metal's own oxide, were 92% (0.23 eV) off in r²SCAN, which misses that bar, though the sources themselves scatter by 0.1 to 0.3 eV. The shifts of metal–metal bonds in GaSe and InSe had the right sign and were 33% too small, but are too few for a test. No shift at a vacancy or a hydride was checked. Sites with no such form, which can be most of them, give no value. Two sites that lead to one form count once, and a quantity is over those that have it in all its methods. The methods share their atoms, so they can agree on a difference that is only the sample's scatter."], "members": [{"member": "In:Ga:Zn = 3:1:1, cooled at 10 K/ps", "note": "Over 33 values, with a standard error of about 0.09. In 33, the form is of a sort that in HSE06 is almost never as stable as charge +1, except in Ga-rich films with no In. In 19, the form is shallow in r²SCAN, and may ionise in a larger cell. In 18, the form leaves a lasting rearrangement of the film. In 9, the form lies over another that a wider search found at its site. In 1, the form relaxes to another structure in HSE06.", "r²SCAN": 1.11, "LAK": 1.22, "HSE06": 1.09}, {"member": "In:Ga:Zn = 2:2:1, cooled at 10 K/ps", "note": "Over 33 values, with a standard error of about 0.09. In 10, the form is shallow in r²SCAN, and may ionise in a larger cell. In 33, the form is of a sort that in HSE06 is almost never as stable as charge +1, except in Ga-rich films with no In. In 14, the form leaves a lasting rearrangement of the film. In 7, the form lies over another that a wider search found at its site. In 4, the form relaxes to another structure in HSE06.", "r²SCAN": 0.98, "LAK": 1.09, "HSE06": 0.97}], "agreement": {"margin": 0.12, "all methods": {"on_each_member's_sign": {"agree": 2, "disagree": 0}, "on_each_pair's_order": {"agree": 0, "disagree": 0, "too_close_to_tell": 1}}, "LAK against r²SCAN": {"on_each_member's_sign": {"agree": 2, "disagree": 0}, "on_each_pair's_order": {"agree": 1, "disagree": 0}, "mean_absolute_difference_as_percent_of_the_mean_size": 10.5, "mean_absolute_difference_in_changes_between_members_as_percent_of_their_mean_size": 0.0}, "HSE06 against r²SCAN": {"on_each_member's_sign": {"agree": 2, "disagree": 0}, "on_each_pair's_order": {"agree": 0, "disagree": 0, "too_close_to_tell": 1}, "mean_difference": -0.015, "mean_absolute_difference_as_percent_of_the_mean_size": 1.4, "mean_absolute_difference_in_changes_between_members_as_percent_of_their_mean_size": 7.7}}}, {"quantity": "the mean over a film of the O 1s shift of the most changed O within 4 Å at charge −1, with the hole, in eV", "methods_and_checks": ["Plane-wave PAW DFT in VASP 6.6.1, with the potentials In_d, Ga_d_GW, Zn, O and H, at 450 eV, in a periodic amorphous cell of about 72 metal atoms, made self-consistent at the one k-point (¼, ¼, ¼). Each run begins with a rough one in PBEsol, which in a charged cell gives a BRMIX warning, as it starts from neutral atoms. Every run is a single point at a structure that r²SCAN relaxed in our DFT code, in a cell that a learned potential had quenched. A defect's structure is a minimum from a search about one site. It needn't be the lowest there, nor its charge the stable one. The cell has one defect for about 100 O, and a uniform background cancels any charge. Its O are matched to the perfect film's by the least movement, which also names any vacant site, and a distance from the defect is from the nearest of that site and its H. r²SCAN and LAK are meta-GGAs, and HSE06 is a screened hybrid. A shift is a core electron's binding energy, as XPS sees it, less its element's mean in the perfect cell. An initial-state shift has no hole, and is that of the depth of r²SCAN's 1s level, for the metals too. A shift with the hole comes from the cost in total energy of taking an electron from one atom's O 1s, In 3d, Ga 2p or Zn 2p shell and out of the cell, while the valence electrons relax, without spin, and the atoms and the other core electrons are held. That cost less the 1s level's depth is set against its mean over eight O, or two atoms of that metal, drawn at random from the perfect cell, and the difference is added to the initial-state shift. A defect's cell is aligned with the perfect one on the levels of the half of the atoms that lie furthest from the defect. The atoms described are any hydroxyl's O, the nearest metal to any H on metal and, where electrons are trapped, the nearby metal or pair of metals whose spheres gain most s electrons in r²SCAN. Beside an H, those must also match the metals that hold the electrons in our DFT code. If that leaves no O or no metal, the most changed one is added, which is that within 4 Å whose 1s level the defect moves most, up or down. In, Ga and Zn count as bonded to O within 2.65, 2.35 and 2.5 Å, and to H within 2.45, 2.2 and 2.25, and H to O within 1.3. An initial-state shift can have the wrong sign beside a defect: in our first 450 or so defects, r²SCAN's hole added 0.4 to 1.0 eV at a hydroxyl, and took 0.3 to 1.0 eV from a metal with trapped electrons, 0.2 ± 0.1 from a hydride's metal and 0.1 ± 0.2 from an O beside a vacancy. Beside a charged defect that was alone, with no free carriers, the shifts would be roughly 0.2 eV higher for each positive charge and lower for each negative one, which can be 100% of them, and that isn't added. The few drawn atoms leave the zero of the shifts with a hole unsure by about 0.04 eV, or 8% of a shift of 0.5 eV. In five defects' cells, a cutoff of 600 eV or four k-points moved r²SCAN's shifts by at most 0.01 eV, or 2% of their mean size. Between gases, such shifts were within about 5% of those of PySCF with all electrons, though each metal had only two or three gases. No larger cell was tried, and no second code has repeated a film. Against hydroxyls' measured O 1s shifts in eight crystalline hydroxides and oxyhydroxides, r²SCAN's were 14% (0.16 eV) off on average, mostly too small, which passes our bar of 25%. LAK's and HSE06's were 12% off. In amorphous InGaZnO₄, ZnGa₂O₄ and ZnAl₂O₄, seven separations of O 1s from a metal's line, less the same in that metal's own oxide, were 92% (0.23 eV) off in r²SCAN, which misses that bar, though the sources themselves scatter by 0.1 to 0.3 eV. The shifts of metal–metal bonds in GaSe and InSe had the right sign and were 33% too small, but are too few for a test. No shift at a vacancy or a hydride was checked. Sites with no such form, which can be most of them, give no value. Two sites that lead to one form count once, and a quantity is over those that have it in all its methods. The methods share their atoms, so they can agree on a difference that is only the sample's scatter."], "members": [{"member": "In:Ga:Zn = 3:1:1, cooled at 10 K/ps", "note": "Over 32 values, with a standard error of about 0.07. In 12, the form leaves a lasting rearrangement of the film. In 32, the form is of a sort that usually isn't the lowest at this charge. In 1, the form lies over another that a wider search found at its site. In 1, the form relaxes to another structure in HSE06."}, {"member": "In:Ga:Zn = 2:2:1, cooled at 10 K/ps", "note": "Over 32 values, with a standard error of about 0.08. In 32, the form is of a sort that usually isn't the lowest at this charge. In 12, the form leaves a lasting rearrangement of the film. In 1, the form relaxes to another structure in HSE06."}]}, {"quantity": "the mean over a film of the Zn 2p shift of a metal with a share of the trapped electrons at charge −1 (with two electrons trapped on metals), with the hole, in eV", "methods_and_checks": ["Plane-wave PAW DFT in VASP 6.6.1, with the potentials In_d, Ga_d_GW, Zn, O and H, at 450 eV, in a periodic amorphous cell of about 72 metal atoms, made self-consistent at the one k-point (¼, ¼, ¼). Each run begins with a rough one in PBEsol, which in a charged cell gives a BRMIX warning, as it starts from neutral atoms. Every run is a single point at a structure that r²SCAN relaxed in our DFT code, in a cell that a learned potential had quenched. A defect's structure is a minimum from a search about one site. It needn't be the lowest there, nor its charge the stable one. The cell has one defect for about 100 O, and a uniform background cancels any charge. Its O are matched to the perfect film's by the least movement, which also names any vacant site, and a distance from the defect is from the nearest of that site and its H. r²SCAN and LAK are meta-GGAs, and HSE06 is a screened hybrid. A shift is a core electron's binding energy, as XPS sees it, less its element's mean in the perfect cell. An initial-state shift has no hole, and is that of the depth of r²SCAN's 1s level, for the metals too. A shift with the hole comes from the cost in total energy of taking an electron from one atom's O 1s, In 3d, Ga 2p or Zn 2p shell and out of the cell, while the valence electrons relax, without spin, and the atoms and the other core electrons are held. That cost less the 1s level's depth is set against its mean over eight O, or two atoms of that metal, drawn at random from the perfect cell, and the difference is added to the initial-state shift. A defect's cell is aligned with the perfect one on the levels of the half of the atoms that lie furthest from the defect. The atoms described are any hydroxyl's O, the nearest metal to any H on metal and, where electrons are trapped, the nearby metal or pair of metals whose spheres gain most s electrons in r²SCAN. Beside an H, those must also match the metals that hold the electrons in our DFT code. If that leaves no O or no metal, the most changed one is added, which is that within 4 Å whose 1s level the defect moves most, up or down. In, Ga and Zn count as bonded to O within 2.65, 2.35 and 2.5 Å, and to H within 2.45, 2.2 and 2.25, and H to O within 1.3. An initial-state shift can have the wrong sign beside a defect: in our first 450 or so defects, r²SCAN's hole added 0.4 to 1.0 eV at a hydroxyl, and took 0.3 to 1.0 eV from a metal with trapped electrons, 0.2 ± 0.1 from a hydride's metal and 0.1 ± 0.2 from an O beside a vacancy. Beside a charged defect that was alone, with no free carriers, the shifts would be roughly 0.2 eV higher for each positive charge and lower for each negative one, which can be 100% of them, and that isn't added. The few drawn atoms leave the zero of the shifts with a hole unsure by about 0.04 eV, or 8% of a shift of 0.5 eV. In five defects' cells, a cutoff of 600 eV or four k-points moved r²SCAN's shifts by at most 0.01 eV, or 2% of their mean size. Between gases, such shifts were within about 5% of those of PySCF with all electrons, though each metal had only two or three gases. No larger cell was tried, and no second code has repeated a film. Against hydroxyls' measured O 1s shifts in eight crystalline hydroxides and oxyhydroxides, r²SCAN's were 14% (0.16 eV) off on average, mostly too small, which passes our bar of 25%. LAK's and HSE06's were 12% off. In amorphous InGaZnO₄, ZnGa₂O₄ and ZnAl₂O₄, seven separations of O 1s from a metal's line, less the same in that metal's own oxide, were 92% (0.23 eV) off in r²SCAN, which misses that bar, though the sources themselves scatter by 0.1 to 0.3 eV. The shifts of metal–metal bonds in GaSe and InSe had the right sign and were 33% too small, but are too few for a test. No shift at a vacancy or a hydride was checked. Sites with no such form, which can be most of them, give no value. Two sites that lead to one form count once, and a quantity is over those that have it in all its methods. The methods share their atoms, so they can agree on a difference that is only the sample's scatter."], "members": [{"member": "In:Ga:Zn = 3:1:1, cooled at 10 K/ps", "note": "Over 8 values, with a standard error of about 0.07. In 6, the form is shallow in r²SCAN, and may ionise in a larger cell. In 8, the form is of a sort that in HSE06 is almost never as stable as charge +1, except in Ga-rich films with no In. In 2, the form lies over another that a wider search found at its site. In 1, the form relaxes to another structure in HSE06. In 3, the form leaves a lasting rearrangement of the film.", "r²SCAN": -0.01, "LAK": -0.07, "HSE06": -0.1}, {"member": "In:Ga:Zn = 2:2:1, cooled at 10 K/ps", "note": "Over 6 values, with a standard error of about 0.03. In 3, the form leaves a lasting rearrangement of the film. In 6, the form is of a sort that in HSE06 is almost never as stable as charge +1, except in Ga-rich films with no In. In 3, the form is shallow in r²SCAN, and may ionise in a larger cell. In 1, the form lies over another that a wider search found at its site. In 1, the form relaxes to another structure in HSE06.", "r²SCAN": -0.2, "LAK": -0.27, "HSE06": -0.27}], "agreement": {"margin": 0.1, "all methods": {"on_each_member's_sign": {"agree": 1, "disagree": 0, "too_close_to_tell": 1}, "on_each_pair's_order": {"agree": 1, "disagree": 0}}, "LAK against r²SCAN": {"on_each_member's_sign": {"agree": 1, "disagree": 0, "too_close_to_tell": 1}, "on_each_pair's_order": {"agree": 1, "disagree": 0}, "mean_difference": -0.065, "mean_absolute_difference_as_percent_of_the_mean_size": 61.9, "mean_absolute_difference_in_changes_between_members_as_percent_of_their_mean_size": 5.3}, "HSE06 against r²SCAN": {"on_each_member's_sign": {"agree": 1, "disagree": 0, "too_close_to_tell": 1}, "on_each_pair's_order": {"agree": 1, "disagree": 0}, "mean_difference": -0.08, "mean_absolute_difference_as_percent_of_the_mean_size": 76.2, "mean_absolute_difference_in_changes_between_members_as_percent_of_their_mean_size": 10.5}}}, {"quantity": "the mean over a film of the Zn 2p shift of the most changed metal within 4 Å at charge +1, with the hole, in eV", "methods_and_checks": ["Plane-wave PAW DFT in VASP 6.6.1, with the potentials In_d, Ga_d_GW, Zn, O and H, at 450 eV, in a periodic amorphous cell of about 72 metal atoms, made self-consistent at the one k-point (¼, ¼, ¼). Each run begins with a rough one in PBEsol, which in a charged cell gives a BRMIX warning, as it starts from neutral atoms. Every run is a single point at a structure that r²SCAN relaxed in our DFT code, in a cell that a learned potential had quenched. A defect's structure is a minimum from a search about one site. It needn't be the lowest there, nor its charge the stable one. The cell has one defect for about 100 O, and a uniform background cancels any charge. Its O are matched to the perfect film's by the least movement, which also names any vacant site, and a distance from the defect is from the nearest of that site and its H. r²SCAN and LAK are meta-GGAs, and HSE06 is a screened hybrid. A shift is a core electron's binding energy, as XPS sees it, less its element's mean in the perfect cell. An initial-state shift has no hole, and is that of the depth of r²SCAN's 1s level, for the metals too. A shift with the hole comes from the cost in total energy of taking an electron from one atom's O 1s, In 3d, Ga 2p or Zn 2p shell and out of the cell, while the valence electrons relax, without spin, and the atoms and the other core electrons are held. That cost less the 1s level's depth is set against its mean over eight O, or two atoms of that metal, drawn at random from the perfect cell, and the difference is added to the initial-state shift. A defect's cell is aligned with the perfect one on the levels of the half of the atoms that lie furthest from the defect. The atoms described are any hydroxyl's O, the nearest metal to any H on metal and, where electrons are trapped, the nearby metal or pair of metals whose spheres gain most s electrons in r²SCAN. Beside an H, those must also match the metals that hold the electrons in our DFT code. If that leaves no O or no metal, the most changed one is added, which is that within 4 Å whose 1s level the defect moves most, up or down. In, Ga and Zn count as bonded to O within 2.65, 2.35 and 2.5 Å, and to H within 2.45, 2.2 and 2.25, and H to O within 1.3. An initial-state shift can have the wrong sign beside a defect: in our first 450 or so defects, r²SCAN's hole added 0.4 to 1.0 eV at a hydroxyl, and took 0.3 to 1.0 eV from a metal with trapped electrons, 0.2 ± 0.1 from a hydride's metal and 0.1 ± 0.2 from an O beside a vacancy. Beside a charged defect that was alone, with no free carriers, the shifts would be roughly 0.2 eV higher for each positive charge and lower for each negative one, which can be 100% of them, and that isn't added. The few drawn atoms leave the zero of the shifts with a hole unsure by about 0.04 eV, or 8% of a shift of 0.5 eV. In five defects' cells, a cutoff of 600 eV or four k-points moved r²SCAN's shifts by at most 0.01 eV, or 2% of their mean size. Between gases, such shifts were within about 5% of those of PySCF with all electrons, though each metal had only two or three gases. No larger cell was tried, and no second code has repeated a film. Against hydroxyls' measured O 1s shifts in eight crystalline hydroxides and oxyhydroxides, r²SCAN's were 14% (0.16 eV) off on average, mostly too small, which passes our bar of 25%. LAK's and HSE06's were 12% off. In amorphous InGaZnO₄, ZnGa₂O₄ and ZnAl₂O₄, seven separations of O 1s from a metal's line, less the same in that metal's own oxide, were 92% (0.23 eV) off in r²SCAN, which misses that bar, though the sources themselves scatter by 0.1 to 0.3 eV. The shifts of metal–metal bonds in GaSe and InSe had the right sign and were 33% too small, but are too few for a test. No shift at a vacancy or a hydride was checked. Sites with no such form, which can be most of them, give no value. Two sites that lead to one form count once, and a quantity is over those that have it in all its methods. The methods share their atoms, so they can agree on a difference that is only the sample's scatter."], "members": [{"member": "In:Ga:Zn = 3:1:1, cooled at 10 K/ps", "note": "Over 6 values, with a standard error of about 0.04. In 1, the form lies over another that a wider search found at its site. In 1, the form leaves a lasting rearrangement of the film.", "r²SCAN": 0.34, "LAK": 0.32, "HSE06": 0.35}, {"member": "In:Ga:Zn = 2:2:1, cooled at 10 K/ps", "note": "Over 11 values, with a standard error of about 0.09. In 2, the form leaves a lasting rearrangement of the film.", "r²SCAN": 0.16, "LAK": 0.14}]}, {"quantity": "the mean over a film of the Zn 2p shift of the nearest metal to an H on metal at charge −1, with the hole, in eV", "methods_and_checks": ["Plane-wave PAW DFT in VASP 6.6.1, with the potentials In_d, Ga_d_GW, Zn, O and H, at 450 eV, in a periodic amorphous cell of about 72 metal atoms, made self-consistent at the one k-point (¼, ¼, ¼). Each run begins with a rough one in PBEsol, which in a charged cell gives a BRMIX warning, as it starts from neutral atoms. Every run is a single point at a structure that r²SCAN relaxed in our DFT code, in a cell that a learned potential had quenched. A defect's structure is a minimum from a search about one site. It needn't be the lowest there, nor its charge the stable one. The cell has one defect for about 100 O, and a uniform background cancels any charge. Its O are matched to the perfect film's by the least movement, which also names any vacant site, and a distance from the defect is from the nearest of that site and its H. r²SCAN and LAK are meta-GGAs, and HSE06 is a screened hybrid. A shift is a core electron's binding energy, as XPS sees it, less its element's mean in the perfect cell. An initial-state shift has no hole, and is that of the depth of r²SCAN's 1s level, for the metals too. A shift with the hole comes from the cost in total energy of taking an electron from one atom's O 1s, In 3d, Ga 2p or Zn 2p shell and out of the cell, while the valence electrons relax, without spin, and the atoms and the other core electrons are held. That cost less the 1s level's depth is set against its mean over eight O, or two atoms of that metal, drawn at random from the perfect cell, and the difference is added to the initial-state shift. A defect's cell is aligned with the perfect one on the levels of the half of the atoms that lie furthest from the defect. The atoms described are any hydroxyl's O, the nearest metal to any H on metal and, where electrons are trapped, the nearby metal or pair of metals whose spheres gain most s electrons in r²SCAN. Beside an H, those must also match the metals that hold the electrons in our DFT code. If that leaves no O or no metal, the most changed one is added, which is that within 4 Å whose 1s level the defect moves most, up or down. In, Ga and Zn count as bonded to O within 2.65, 2.35 and 2.5 Å, and to H within 2.45, 2.2 and 2.25, and H to O within 1.3. An initial-state shift can have the wrong sign beside a defect: in our first 450 or so defects, r²SCAN's hole added 0.4 to 1.0 eV at a hydroxyl, and took 0.3 to 1.0 eV from a metal with trapped electrons, 0.2 ± 0.1 from a hydride's metal and 0.1 ± 0.2 from an O beside a vacancy. Beside a charged defect that was alone, with no free carriers, the shifts would be roughly 0.2 eV higher for each positive charge and lower for each negative one, which can be 100% of them, and that isn't added. The few drawn atoms leave the zero of the shifts with a hole unsure by about 0.04 eV, or 8% of a shift of 0.5 eV. In five defects' cells, a cutoff of 600 eV or four k-points moved r²SCAN's shifts by at most 0.01 eV, or 2% of their mean size. Between gases, such shifts were within about 5% of those of PySCF with all electrons, though each metal had only two or three gases. No larger cell was tried, and no second code has repeated a film. Against hydroxyls' measured O 1s shifts in eight crystalline hydroxides and oxyhydroxides, r²SCAN's were 14% (0.16 eV) off on average, mostly too small, which passes our bar of 25%. LAK's and HSE06's were 12% off. In amorphous InGaZnO₄, ZnGa₂O₄ and ZnAl₂O₄, seven separations of O 1s from a metal's line, less the same in that metal's own oxide, were 92% (0.23 eV) off in r²SCAN, which misses that bar, though the sources themselves scatter by 0.1 to 0.3 eV. The shifts of metal–metal bonds in GaSe and InSe had the right sign and were 33% too small, but are too few for a test. No shift at a vacancy or a hydride was checked. Sites with no such form, which can be most of them, give no value. Two sites that lead to one form count once, and a quantity is over those that have it in all its methods. The methods share their atoms, so they can agree on a difference that is only the sample's scatter."], "members": [{"member": "In:Ga:Zn = 3:1:1, cooled at 10 K/ps", "note": "Over 11 values, with a standard error of about 0.05. In 4, the form leaves a lasting rearrangement of the film. In 11, the form is of a sort that usually isn't the lowest at this charge. In 1, the form lies over another that a wider search found at its site.", "LAK": 0.07, "HSE06": 0.08}, {"member": "In:Ga:Zn = 2:2:1, cooled at 10 K/ps", "note": "Over 7 values, with a standard error of about 0.14. In 3, the form leaves a lasting rearrangement of the film. In 7, the form is of a sort that usually isn't the lowest at this charge.", "r²SCAN": 0.01, "LAK": -0.02, "HSE06": -0.02}]}, {"quantity": "the mean over a film of the change from the perfect film in the mean initial-state shift of the O other than a hydroxyl's within 4 Å of the defect at charge +1, in eV", "methods_and_checks": ["Plane-wave PAW DFT in VASP 6.6.1, with the potentials In_d, Ga_d_GW, Zn, O and H, at 450 eV, in a periodic amorphous cell of about 72 metal atoms, made self-consistent at the one k-point (¼, ¼, ¼). Each run begins with a rough one in PBEsol, which in a charged cell gives a BRMIX warning, as it starts from neutral atoms. Every run is a single point at a structure that r²SCAN relaxed in our DFT code, in a cell that a learned potential had quenched. A defect's structure is a minimum from a search about one site. It needn't be the lowest there, nor its charge the stable one. The cell has one defect for about 100 O, and a uniform background cancels any charge. Its O are matched to the perfect film's by the least movement, which also names any vacant site, and a distance from the defect is from the nearest of that site and its H. r²SCAN and LAK are meta-GGAs, and HSE06 is a screened hybrid. A shift is a core electron's binding energy, as XPS sees it, less its element's mean in the perfect cell. An initial-state shift has no hole, and is that of the depth of r²SCAN's 1s level, for the metals too. A shift with the hole comes from the cost in total energy of taking an electron from one atom's O 1s, In 3d, Ga 2p or Zn 2p shell and out of the cell, while the valence electrons relax, without spin, and the atoms and the other core electrons are held. That cost less the 1s level's depth is set against its mean over eight O, or two atoms of that metal, drawn at random from the perfect cell, and the difference is added to the initial-state shift. A defect's cell is aligned with the perfect one on the levels of the half of the atoms that lie furthest from the defect. The atoms described are any hydroxyl's O, the nearest metal to any H on metal and, where electrons are trapped, the nearby metal or pair of metals whose spheres gain most s electrons in r²SCAN. Beside an H, those must also match the metals that hold the electrons in our DFT code. If that leaves no O or no metal, the most changed one is added, which is that within 4 Å whose 1s level the defect moves most, up or down. In, Ga and Zn count as bonded to O within 2.65, 2.35 and 2.5 Å, and to H within 2.45, 2.2 and 2.25, and H to O within 1.3. An initial-state shift can have the wrong sign beside a defect: in our first 450 or so defects, r²SCAN's hole added 0.4 to 1.0 eV at a hydroxyl, and took 0.3 to 1.0 eV from a metal with trapped electrons, 0.2 ± 0.1 from a hydride's metal and 0.1 ± 0.2 from an O beside a vacancy. Beside a charged defect that was alone, with no free carriers, the shifts would be roughly 0.2 eV higher for each positive charge and lower for each negative one, which can be 100% of them, and that isn't added. The few drawn atoms leave the zero of the shifts with a hole unsure by about 0.04 eV, or 8% of a shift of 0.5 eV. In five defects' cells, a cutoff of 600 eV or four k-points moved r²SCAN's shifts by at most 0.01 eV, or 2% of their mean size. Between gases, such shifts were within about 5% of those of PySCF with all electrons, though each metal had only two or three gases. No larger cell was tried, and no second code has repeated a film. Against hydroxyls' measured O 1s shifts in eight crystalline hydroxides and oxyhydroxides, r²SCAN's were 14% (0.16 eV) off on average, mostly too small, which passes our bar of 25%. LAK's and HSE06's were 12% off. In amorphous InGaZnO₄, ZnGa₂O₄ and ZnAl₂O₄, seven separations of O 1s from a metal's line, less the same in that metal's own oxide, were 92% (0.23 eV) off in r²SCAN, which misses that bar, though the sources themselves scatter by 0.1 to 0.3 eV. The shifts of metal–metal bonds in GaSe and InSe had the right sign and were 33% too small, but are too few for a test. No shift at a vacancy or a hydride was checked. Sites with no such form, which can be most of them, give no value. Two sites that lead to one form count once, and a quantity is over those that have it in all its methods. The methods share their atoms, so they can agree on a difference that is only the sample's scatter."], "members": [{"member": "In:Ga:Zn = 3:1:1, cooled at 10 K/ps", "note": "Over 32 values, with a standard error of about 0.01. In 3, the form lies over another that a wider search found at its site. In 5, the form leaves a lasting rearrangement of the film. In 1, the form relaxes to another structure in HSE06.", "r²SCAN": 0.1}, {"member": "In:Ga:Zn = 2:2:1, cooled at 10 K/ps", "note": "Over 33 values, with a standard error of about 0.01. In 10, the form leaves a lasting rearrangement of the film. In 3, the form lies over another that a wider search found at its site.", "r²SCAN": 0.09}]}, {"quantity": "the mean over a film of the change from the perfect film in the mean initial-state shift of the O other than a hydroxyl's within 4 Å of the defect at charge −1 (with two electrons trapped on metals), in eV", "methods_and_checks": ["Plane-wave PAW DFT in VASP 6.6.1, with the potentials In_d, Ga_d_GW, Zn, O and H, at 450 eV, in a periodic amorphous cell of about 72 metal atoms, made self-consistent at the one k-point (¼, ¼, ¼). Each run begins with a rough one in PBEsol, which in a charged cell gives a BRMIX warning, as it starts from neutral atoms. Every run is a single point at a structure that r²SCAN relaxed in our DFT code, in a cell that a learned potential had quenched. A defect's structure is a minimum from a search about one site. It needn't be the lowest there, nor its charge the stable one. The cell has one defect for about 100 O, and a uniform background cancels any charge. Its O are matched to the perfect film's by the least movement, which also names any vacant site, and a distance from the defect is from the nearest of that site and its H. r²SCAN and LAK are meta-GGAs, and HSE06 is a screened hybrid. A shift is a core electron's binding energy, as XPS sees it, less its element's mean in the perfect cell. An initial-state shift has no hole, and is that of the depth of r²SCAN's 1s level, for the metals too. A shift with the hole comes from the cost in total energy of taking an electron from one atom's O 1s, In 3d, Ga 2p or Zn 2p shell and out of the cell, while the valence electrons relax, without spin, and the atoms and the other core electrons are held. That cost less the 1s level's depth is set against its mean over eight O, or two atoms of that metal, drawn at random from the perfect cell, and the difference is added to the initial-state shift. A defect's cell is aligned with the perfect one on the levels of the half of the atoms that lie furthest from the defect. The atoms described are any hydroxyl's O, the nearest metal to any H on metal and, where electrons are trapped, the nearby metal or pair of metals whose spheres gain most s electrons in r²SCAN. Beside an H, those must also match the metals that hold the electrons in our DFT code. If that leaves no O or no metal, the most changed one is added, which is that within 4 Å whose 1s level the defect moves most, up or down. In, Ga and Zn count as bonded to O within 2.65, 2.35 and 2.5 Å, and to H within 2.45, 2.2 and 2.25, and H to O within 1.3. An initial-state shift can have the wrong sign beside a defect: in our first 450 or so defects, r²SCAN's hole added 0.4 to 1.0 eV at a hydroxyl, and took 0.3 to 1.0 eV from a metal with trapped electrons, 0.2 ± 0.1 from a hydride's metal and 0.1 ± 0.2 from an O beside a vacancy. Beside a charged defect that was alone, with no free carriers, the shifts would be roughly 0.2 eV higher for each positive charge and lower for each negative one, which can be 100% of them, and that isn't added. The few drawn atoms leave the zero of the shifts with a hole unsure by about 0.04 eV, or 8% of a shift of 0.5 eV. In five defects' cells, a cutoff of 600 eV or four k-points moved r²SCAN's shifts by at most 0.01 eV, or 2% of their mean size. Between gases, such shifts were within about 5% of those of PySCF with all electrons, though each metal had only two or three gases. No larger cell was tried, and no second code has repeated a film. Against hydroxyls' measured O 1s shifts in eight crystalline hydroxides and oxyhydroxides, r²SCAN's were 14% (0.16 eV) off on average, mostly too small, which passes our bar of 25%. LAK's and HSE06's were 12% off. In amorphous InGaZnO₄, ZnGa₂O₄ and ZnAl₂O₄, seven separations of O 1s from a metal's line, less the same in that metal's own oxide, were 92% (0.23 eV) off in r²SCAN, which misses that bar, though the sources themselves scatter by 0.1 to 0.3 eV. The shifts of metal–metal bonds in GaSe and InSe had the right sign and were 33% too small, but are too few for a test. No shift at a vacancy or a hydride was checked. Sites with no such form, which can be most of them, give no value. Two sites that lead to one form count once, and a quantity is over those that have it in all its methods. The methods share their atoms, so they can agree on a difference that is only the sample's scatter."], "members": [{"member": "In:Ga:Zn = 3:1:1, cooled at 10 K/ps", "note": "Over 33 values, with a standard error of about 0.02. In 33, the form is of a sort that in HSE06 is almost never as stable as charge +1, except in Ga-rich films with no In. In 19, the form is shallow in r²SCAN, and may ionise in a larger cell. In 18, the form leaves a lasting rearrangement of the film. In 9, the form lies over another that a wider search found at its site. In 1, the form relaxes to another structure in HSE06.", "r²SCAN": -0.05}, {"member": "In:Ga:Zn = 2:2:1, cooled at 10 K/ps", "note": "Over 33 values, with a standard error of about 0.02. In 10, the form is shallow in r²SCAN, and may ionise in a larger cell. In 33, the form is of a sort that in HSE06 is almost never as stable as charge +1, except in Ga-rich films with no In. In 14, the form leaves a lasting rearrangement of the film. In 7, the form lies over another that a wider search found at its site. In 4, the form relaxes to another structure in HSE06.", "r²SCAN": -0.06}]}, {"quantity": "the mean over a film of the change from the perfect film in the mean initial-state shift of the O within 4 Å of the defect at charge −1, in eV", "methods_and_checks": ["Plane-wave PAW DFT in VASP 6.6.1, with the potentials In_d, Ga_d_GW, Zn, O and H, at 450 eV, in a periodic amorphous cell of about 72 metal atoms, made self-consistent at the one k-point (¼, ¼, ¼). Each run begins with a rough one in PBEsol, which in a charged cell gives a BRMIX warning, as it starts from neutral atoms. Every run is a single point at a structure that r²SCAN relaxed in our DFT code, in a cell that a learned potential had quenched. A defect's structure is a minimum from a search about one site. It needn't be the lowest there, nor its charge the stable one. The cell has one defect for about 100 O, and a uniform background cancels any charge. Its O are matched to the perfect film's by the least movement, which also names any vacant site, and a distance from the defect is from the nearest of that site and its H. r²SCAN and LAK are meta-GGAs, and HSE06 is a screened hybrid. A shift is a core electron's binding energy, as XPS sees it, less its element's mean in the perfect cell. An initial-state shift has no hole, and is that of the depth of r²SCAN's 1s level, for the metals too. A shift with the hole comes from the cost in total energy of taking an electron from one atom's O 1s, In 3d, Ga 2p or Zn 2p shell and out of the cell, while the valence electrons relax, without spin, and the atoms and the other core electrons are held. That cost less the 1s level's depth is set against its mean over eight O, or two atoms of that metal, drawn at random from the perfect cell, and the difference is added to the initial-state shift. A defect's cell is aligned with the perfect one on the levels of the half of the atoms that lie furthest from the defect. The atoms described are any hydroxyl's O, the nearest metal to any H on metal and, where electrons are trapped, the nearby metal or pair of metals whose spheres gain most s electrons in r²SCAN. Beside an H, those must also match the metals that hold the electrons in our DFT code. If that leaves no O or no metal, the most changed one is added, which is that within 4 Å whose 1s level the defect moves most, up or down. In, Ga and Zn count as bonded to O within 2.65, 2.35 and 2.5 Å, and to H within 2.45, 2.2 and 2.25, and H to O within 1.3. An initial-state shift can have the wrong sign beside a defect: in our first 450 or so defects, r²SCAN's hole added 0.4 to 1.0 eV at a hydroxyl, and took 0.3 to 1.0 eV from a metal with trapped electrons, 0.2 ± 0.1 from a hydride's metal and 0.1 ± 0.2 from an O beside a vacancy. Beside a charged defect that was alone, with no free carriers, the shifts would be roughly 0.2 eV higher for each positive charge and lower for each negative one, which can be 100% of them, and that isn't added. The few drawn atoms leave the zero of the shifts with a hole unsure by about 0.04 eV, or 8% of a shift of 0.5 eV. In five defects' cells, a cutoff of 600 eV or four k-points moved r²SCAN's shifts by at most 0.01 eV, or 2% of their mean size. Between gases, such shifts were within about 5% of those of PySCF with all electrons, though each metal had only two or three gases. No larger cell was tried, and no second code has repeated a film. Against hydroxyls' measured O 1s shifts in eight crystalline hydroxides and oxyhydroxides, r²SCAN's were 14% (0.16 eV) off on average, mostly too small, which passes our bar of 25%. LAK's and HSE06's were 12% off. In amorphous InGaZnO₄, ZnGa₂O₄ and ZnAl₂O₄, seven separations of O 1s from a metal's line, less the same in that metal's own oxide, were 92% (0.23 eV) off in r²SCAN, which misses that bar, though the sources themselves scatter by 0.1 to 0.3 eV. The shifts of metal–metal bonds in GaSe and InSe had the right sign and were 33% too small, but are too few for a test. No shift at a vacancy or a hydride was checked. Sites with no such form, which can be most of them, give no value. Two sites that lead to one form count once, and a quantity is over those that have it in all its methods. The methods share their atoms, so they can agree on a difference that is only the sample's scatter."], "members": [{"member": "In:Ga:Zn = 3:1:1, cooled at 10 K/ps", "note": "Over 32 values, with a standard error of about 0.01. In 12, the form leaves a lasting rearrangement of the film. In 32, the form is of a sort that usually isn't the lowest at this charge. In 1, the form lies over another that a wider search found at its site. In 1, the form relaxes to another structure in HSE06."}, {"member": "In:Ga:Zn = 2:2:1, cooled at 10 K/ps", "note": "Over 32 values, with a standard error of about 0.02. In 32, the form is of a sort that usually isn't the lowest at this charge. In 12, the form leaves a lasting rearrangement of the film. In 1, the form relaxes to another structure in HSE06."}]}, {"quantity": "the mean over a film of the change from the perfect film in the number of the cell's O other than a hydroxyl's with an initial-state shift of over +0.8 eV at charge +1", "methods_and_checks": ["Plane-wave PAW DFT in VASP 6.6.1, with the potentials In_d, Ga_d_GW, Zn, O and H, at 450 eV, in a periodic amorphous cell of about 72 metal atoms, made self-consistent at the one k-point (¼, ¼, ¼). Each run begins with a rough one in PBEsol, which in a charged cell gives a BRMIX warning, as it starts from neutral atoms. Every run is a single point at a structure that r²SCAN relaxed in our DFT code, in a cell that a learned potential had quenched. A defect's structure is a minimum from a search about one site. It needn't be the lowest there, nor its charge the stable one. The cell has one defect for about 100 O, and a uniform background cancels any charge. Its O are matched to the perfect film's by the least movement, which also names any vacant site, and a distance from the defect is from the nearest of that site and its H. r²SCAN and LAK are meta-GGAs, and HSE06 is a screened hybrid. A shift is a core electron's binding energy, as XPS sees it, less its element's mean in the perfect cell. An initial-state shift has no hole, and is that of the depth of r²SCAN's 1s level, for the metals too. A shift with the hole comes from the cost in total energy of taking an electron from one atom's O 1s, In 3d, Ga 2p or Zn 2p shell and out of the cell, while the valence electrons relax, without spin, and the atoms and the other core electrons are held. That cost less the 1s level's depth is set against its mean over eight O, or two atoms of that metal, drawn at random from the perfect cell, and the difference is added to the initial-state shift. A defect's cell is aligned with the perfect one on the levels of the half of the atoms that lie furthest from the defect. The atoms described are any hydroxyl's O, the nearest metal to any H on metal and, where electrons are trapped, the nearby metal or pair of metals whose spheres gain most s electrons in r²SCAN. Beside an H, those must also match the metals that hold the electrons in our DFT code. If that leaves no O or no metal, the most changed one is added, which is that within 4 Å whose 1s level the defect moves most, up or down. In, Ga and Zn count as bonded to O within 2.65, 2.35 and 2.5 Å, and to H within 2.45, 2.2 and 2.25, and H to O within 1.3. An initial-state shift can have the wrong sign beside a defect: in our first 450 or so defects, r²SCAN's hole added 0.4 to 1.0 eV at a hydroxyl, and took 0.3 to 1.0 eV from a metal with trapped electrons, 0.2 ± 0.1 from a hydride's metal and 0.1 ± 0.2 from an O beside a vacancy. Beside a charged defect that was alone, with no free carriers, the shifts would be roughly 0.2 eV higher for each positive charge and lower for each negative one, which can be 100% of them, and that isn't added. The few drawn atoms leave the zero of the shifts with a hole unsure by about 0.04 eV, or 8% of a shift of 0.5 eV. In five defects' cells, a cutoff of 600 eV or four k-points moved r²SCAN's shifts by at most 0.01 eV, or 2% of their mean size. Between gases, such shifts were within about 5% of those of PySCF with all electrons, though each metal had only two or three gases. No larger cell was tried, and no second code has repeated a film. Against hydroxyls' measured O 1s shifts in eight crystalline hydroxides and oxyhydroxides, r²SCAN's were 14% (0.16 eV) off on average, mostly too small, which passes our bar of 25%. LAK's and HSE06's were 12% off. In amorphous InGaZnO₄, ZnGa₂O₄ and ZnAl₂O₄, seven separations of O 1s from a metal's line, less the same in that metal's own oxide, were 92% (0.23 eV) off in r²SCAN, which misses that bar, though the sources themselves scatter by 0.1 to 0.3 eV. The shifts of metal–metal bonds in GaSe and InSe had the right sign and were 33% too small, but are too few for a test. No shift at a vacancy or a hydride was checked. Sites with no such form, which can be most of them, give no value. Two sites that lead to one form count once, and a quantity is over those that have it in all its methods. The methods share their atoms, so they can agree on a difference that is only the sample's scatter."], "members": [{"member": "In:Ga:Zn = 3:1:1, cooled at 10 K/ps", "note": "Over 32 values, with a standard error of about 0.13. In 3, the form lies over another that a wider search found at its site. In 5, the form leaves a lasting rearrangement of the film. In 1, the form relaxes to another structure in HSE06.", "r²SCAN": 0.03}, {"member": "In:Ga:Zn = 2:2:1, cooled at 10 K/ps", "note": "Over 33 values, with a standard error of about 0.16. In 10, the form leaves a lasting rearrangement of the film. In 3, the form lies over another that a wider search found at its site.", "r²SCAN": 0.64}]}, {"quantity": "the mean over a film of the change from the perfect film in the number of the cell's O other than a hydroxyl's with an initial-state shift of over +0.8 eV at charge −1 (with two electrons trapped on metals)", "methods_and_checks": ["Plane-wave PAW DFT in VASP 6.6.1, with the potentials In_d, Ga_d_GW, Zn, O and H, at 450 eV, in a periodic amorphous cell of about 72 metal atoms, made self-consistent at the one k-point (¼, ¼, ¼). Each run begins with a rough one in PBEsol, which in a charged cell gives a BRMIX warning, as it starts from neutral atoms. Every run is a single point at a structure that r²SCAN relaxed in our DFT code, in a cell that a learned potential had quenched. A defect's structure is a minimum from a search about one site. It needn't be the lowest there, nor its charge the stable one. The cell has one defect for about 100 O, and a uniform background cancels any charge. Its O are matched to the perfect film's by the least movement, which also names any vacant site, and a distance from the defect is from the nearest of that site and its H. r²SCAN and LAK are meta-GGAs, and HSE06 is a screened hybrid. A shift is a core electron's binding energy, as XPS sees it, less its element's mean in the perfect cell. An initial-state shift has no hole, and is that of the depth of r²SCAN's 1s level, for the metals too. A shift with the hole comes from the cost in total energy of taking an electron from one atom's O 1s, In 3d, Ga 2p or Zn 2p shell and out of the cell, while the valence electrons relax, without spin, and the atoms and the other core electrons are held. That cost less the 1s level's depth is set against its mean over eight O, or two atoms of that metal, drawn at random from the perfect cell, and the difference is added to the initial-state shift. A defect's cell is aligned with the perfect one on the levels of the half of the atoms that lie furthest from the defect. The atoms described are any hydroxyl's O, the nearest metal to any H on metal and, where electrons are trapped, the nearby metal or pair of metals whose spheres gain most s electrons in r²SCAN. Beside an H, those must also match the metals that hold the electrons in our DFT code. If that leaves no O or no metal, the most changed one is added, which is that within 4 Å whose 1s level the defect moves most, up or down. In, Ga and Zn count as bonded to O within 2.65, 2.35 and 2.5 Å, and to H within 2.45, 2.2 and 2.25, and H to O within 1.3. An initial-state shift can have the wrong sign beside a defect: in our first 450 or so defects, r²SCAN's hole added 0.4 to 1.0 eV at a hydroxyl, and took 0.3 to 1.0 eV from a metal with trapped electrons, 0.2 ± 0.1 from a hydride's metal and 0.1 ± 0.2 from an O beside a vacancy. Beside a charged defect that was alone, with no free carriers, the shifts would be roughly 0.2 eV higher for each positive charge and lower for each negative one, which can be 100% of them, and that isn't added. The few drawn atoms leave the zero of the shifts with a hole unsure by about 0.04 eV, or 8% of a shift of 0.5 eV. In five defects' cells, a cutoff of 600 eV or four k-points moved r²SCAN's shifts by at most 0.01 eV, or 2% of their mean size. Between gases, such shifts were within about 5% of those of PySCF with all electrons, though each metal had only two or three gases. No larger cell was tried, and no second code has repeated a film. Against hydroxyls' measured O 1s shifts in eight crystalline hydroxides and oxyhydroxides, r²SCAN's were 14% (0.16 eV) off on average, mostly too small, which passes our bar of 25%. LAK's and HSE06's were 12% off. In amorphous InGaZnO₄, ZnGa₂O₄ and ZnAl₂O₄, seven separations of O 1s from a metal's line, less the same in that metal's own oxide, were 92% (0.23 eV) off in r²SCAN, which misses that bar, though the sources themselves scatter by 0.1 to 0.3 eV. The shifts of metal–metal bonds in GaSe and InSe had the right sign and were 33% too small, but are too few for a test. No shift at a vacancy or a hydride was checked. Sites with no such form, which can be most of them, give no value. Two sites that lead to one form count once, and a quantity is over those that have it in all its methods. The methods share their atoms, so they can agree on a difference that is only the sample's scatter."], "members": [{"member": "In:Ga:Zn = 3:1:1, cooled at 10 K/ps", "note": "Over 33 values, with a standard error of about 0.17. In 33, the form is of a sort that in HSE06 is almost never as stable as charge +1, except in Ga-rich films with no In. In 19, the form is shallow in r²SCAN, and may ionise in a larger cell. In 18, the form leaves a lasting rearrangement of the film. In 9, the form lies over another that a wider search found at its site. In 1, the form relaxes to another structure in HSE06.", "r²SCAN": -0.36}, {"member": "In:Ga:Zn = 2:2:1, cooled at 10 K/ps", "note": "Over 33 values, with a standard error of about 0.17. In 10, the form is shallow in r²SCAN, and may ionise in a larger cell. In 33, the form is of a sort that in HSE06 is almost never as stable as charge +1, except in Ga-rich films with no In. In 14, the form leaves a lasting rearrangement of the film. In 7, the form lies over another that a wider search found at its site. In 4, the form relaxes to another structure in HSE06.", "r²SCAN": -0.33}]}, {"quantity": "the mean over a film of the change from the perfect film in the number of the cell's O with an initial-state shift of over +0.8 eV at charge −1", "methods_and_checks": ["Plane-wave PAW DFT in VASP 6.6.1, with the potentials In_d, Ga_d_GW, Zn, O and H, at 450 eV, in a periodic amorphous cell of about 72 metal atoms, made self-consistent at the one k-point (¼, ¼, ¼). Each run begins with a rough one in PBEsol, which in a charged cell gives a BRMIX warning, as it starts from neutral atoms. Every run is a single point at a structure that r²SCAN relaxed in our DFT code, in a cell that a learned potential had quenched. A defect's structure is a minimum from a search about one site. It needn't be the lowest there, nor its charge the stable one. The cell has one defect for about 100 O, and a uniform background cancels any charge. Its O are matched to the perfect film's by the least movement, which also names any vacant site, and a distance from the defect is from the nearest of that site and its H. r²SCAN and LAK are meta-GGAs, and HSE06 is a screened hybrid. A shift is a core electron's binding energy, as XPS sees it, less its element's mean in the perfect cell. An initial-state shift has no hole, and is that of the depth of r²SCAN's 1s level, for the metals too. A shift with the hole comes from the cost in total energy of taking an electron from one atom's O 1s, In 3d, Ga 2p or Zn 2p shell and out of the cell, while the valence electrons relax, without spin, and the atoms and the other core electrons are held. That cost less the 1s level's depth is set against its mean over eight O, or two atoms of that metal, drawn at random from the perfect cell, and the difference is added to the initial-state shift. A defect's cell is aligned with the perfect one on the levels of the half of the atoms that lie furthest from the defect. The atoms described are any hydroxyl's O, the nearest metal to any H on metal and, where electrons are trapped, the nearby metal or pair of metals whose spheres gain most s electrons in r²SCAN. Beside an H, those must also match the metals that hold the electrons in our DFT code. If that leaves no O or no metal, the most changed one is added, which is that within 4 Å whose 1s level the defect moves most, up or down. In, Ga and Zn count as bonded to O within 2.65, 2.35 and 2.5 Å, and to H within 2.45, 2.2 and 2.25, and H to O within 1.3. An initial-state shift can have the wrong sign beside a defect: in our first 450 or so defects, r²SCAN's hole added 0.4 to 1.0 eV at a hydroxyl, and took 0.3 to 1.0 eV from a metal with trapped electrons, 0.2 ± 0.1 from a hydride's metal and 0.1 ± 0.2 from an O beside a vacancy. Beside a charged defect that was alone, with no free carriers, the shifts would be roughly 0.2 eV higher for each positive charge and lower for each negative one, which can be 100% of them, and that isn't added. The few drawn atoms leave the zero of the shifts with a hole unsure by about 0.04 eV, or 8% of a shift of 0.5 eV. In five defects' cells, a cutoff of 600 eV or four k-points moved r²SCAN's shifts by at most 0.01 eV, or 2% of their mean size. Between gases, such shifts were within about 5% of those of PySCF with all electrons, though each metal had only two or three gases. No larger cell was tried, and no second code has repeated a film. Against hydroxyls' measured O 1s shifts in eight crystalline hydroxides and oxyhydroxides, r²SCAN's were 14% (0.16 eV) off on average, mostly too small, which passes our bar of 25%. LAK's and HSE06's were 12% off. In amorphous InGaZnO₄, ZnGa₂O₄ and ZnAl₂O₄, seven separations of O 1s from a metal's line, less the same in that metal's own oxide, were 92% (0.23 eV) off in r²SCAN, which misses that bar, though the sources themselves scatter by 0.1 to 0.3 eV. The shifts of metal–metal bonds in GaSe and InSe had the right sign and were 33% too small, but are too few for a test. No shift at a vacancy or a hydride was checked. Sites with no such form, which can be most of them, give no value. Two sites that lead to one form count once, and a quantity is over those that have it in all its methods. The methods share their atoms, so they can agree on a difference that is only the sample's scatter."], "members": [{"member": "In:Ga:Zn = 3:1:1, cooled at 10 K/ps", "note": "Over 32 values, with a standard error of about 0.12. In 12, the form leaves a lasting rearrangement of the film. In 32, the form is of a sort that usually isn't the lowest at this charge. In 1, the form lies over another that a wider search found at its site. In 1, the form relaxes to another structure in HSE06."}, {"member": "In:Ga:Zn = 2:2:1, cooled at 10 K/ps", "note": "Over 32 values, with a standard error of about 0.15. In 32, the form is of a sort that usually isn't the lowest at this charge. In 12, the form leaves a lasting rearrangement of the film. In 1, the form relaxes to another structure in HSE06."}]}]}